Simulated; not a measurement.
{"formula": "YCo2RuGa4", "space_group": "R-3m", "property": "Bader charges", "method": {"name": "r²SCAN, with Bader's analysis of the density", "program": "our DFT code", "known_error": "In our tests on over 100 crystals, our DFT code's and VASP's mean charges of an element differed by 0.01 e in the median, and by about 0.3 e at most, in perchlorates, where our DFT code's match a calculation with all the electrons."}, "notes": ["Sites are numbered by element in the order of the structure's list, and are given only where an element's atoms differ by 0.05 e or more.", "A Bader charge is not an oxidation state: in a salt it's usually smaller, and in an alloy it also counts how the atoms share the space.", "Our own script averages the atoms' charges, and gives any maximum of the density on a bond between two like atoms of a non-metal or metalloid to those atoms.", "Electrons between the atoms, as in an electride, count as an atom's unless the density has a maximum there.", "The remaining notes are on the crystal's structure and ground state.", "r²SCAN puts the magnetic metals Cr, Fe and Co too low in energy beside many of their compounds, so one that has been made can seem unstable, most of all where that element is among its competing phases.", "r²SCAN can give a metal moments that are too large, or that the real one lacks, and can choose the wrong order."], "caution": "The crystal's structure or ground state is in some doubt; see the notes after the results.", "structure": {"cell": {"a": 4.06, "c": 26.07}, "sites": [["Y", "3a", 0, 0, 0], ["Co", "6c", 0, 0, 0.236], ["Ru", "3b", 0, 0, 0.5], ["Ga", "6c", 0, 0, 0.1304], ["Ga", "6c", 0, 0, 0.4033]], "relaxed_in": "r²SCAN", "starting_structure": "a calculated one from the Alexandria database"}, "values": {"mean_charges_e": {"Y": 1.67, "Co": -0.38, "Ru": -0.75, "Ga": -0.04}, "charges_of_unlike_sites_e": {"Ga1": 0.35, "Ga2": -0.43}, "mean_basin_volumes_Å3": {"Y": 16.4, "Co": 14.7, "Ru": 16.4, "Ga": 15.5}}, "ground_state": {"method": "r²SCAN", "program": "our DFT code", "energy_above_hull_meV_per_atom": 114, "magnetic_order": "antiferromagnetic"}, "notes_on_the_results": {"notes": ["The remaining notes are on the crystal's structure and ground state.", "In its magnetic order, a distortion strains the crystal by up to 0.3%, which is averaged out in the structure that is given."]}, "run_times": {"this_property": ["Our DFT code, r²SCAN single point with Bader charges (16 atoms, 400 k-points, spin-polarised): 1.8 min on 16 vCPUs (AMD EPYC)."]}}